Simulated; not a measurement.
{"formula": "Cr2SiO4", "space_group": "Fddd", "property": "relaxed structure and ground state", "method": {"name": "MS2", "program": "VASP 6.6.1", "in_general": "The crystal is relaxed with density functional theory in VASP, a plane-wave PAW code, using MS2, a meta-GGA functional, with spin. DFT starts from a learned potential's guess (PET-MAD or PET-OMat) where that lies near the starting structure, and from the starting structure too where the guess goes far. A few collinear magnetic orders are tried wherever a moment survives, and the relaxation keeps the starting symmetry unless such an order lowers it. All this is at 0 K, for perfectly ordered crystals, without zero-point energy, spin–orbit coupling, a Hubbard U or long-range dispersion forces. VASP gives the energies, forces and stresses, and our own optimiser moves the atoms and the cell, with the stress corrected for the finite cutoff. In our tests, runs on one structure settled in states up to 0.17 eV per atom apart, and volumes were up to 8% too small."}, "structure": {"origin_choice": 2, "cell": {"a": 5.679, "b": 9.645, "c": 11.078}, "sites": [["Cr", "16f", 0.125, 0.4938, 0.125], ["Si", "8a", 0.125, 0.125, 0.125], ["O", "32h", 0.0449, 0.2697, 0.4508]], "relaxed_in": "MS2", "starting_structure": "a measured one from the Crystallography Open Database", "before_relaxation": {"space_group": "Fddd", "origin_choice": 2, "cell": {"a": 5.701, "b": 9.585, "c": 11.165}, "sites": [["Cr", "16f", 0.125, 0.4815, 0.125], ["Si", "8a", 0.125, 0.125, 0.125], ["O", "32h", 0.0434, 0.2696, 0.4516]]}}, "values": {"volume_Å3_per_atom": 10.84, "density_g_per_cm3": 4.29, "formation_energy_eV_per_atom": -2.139, "band_gap_eV": 2.32, "least_direct_gap_eV": 2.57, "magnetic_order": "antiferromagnetic", "net_spin_moment_μB_per_formula_unit": 0.0, "largest_atomic_spin_moment_μB": 2.73}, "measured": ["Measured at an unlisted temperature: a = 5.701 Å, b = 9.585 Å and c = 11.165 Å (Miletich et al., Physics and Chemistry of Minerals, 1999; COD 9006641). The relaxed volume is 0.5% smaller. In the measured cell, the relaxed fractional coordinates put every atom within 0.12 Å of its measured place."], "notes_on_the_results": {"notes": ["Relaxed Cr₂SiO₄: space group Fddd, 14 atoms in the primitive cell, 10.84 Å³ per atom, 4.29 g/cm³", "Neighbours: Cr has 6 O (2 at 1.99, 2 at 2.07 and 2 at 2.85 Å) and 1 Cr at 2.53 Å [CrO₄ square, angles 80 to 101°; 2 more O at 3.07 Å]. Si has 4 O at 1.63 Å [SiO₄ tetrahedron, angles 103 to 118°]. O has 1 Si at 1.63 Å and 3 Cr (1 at 1.99, 1 at 2.07 and 1 at 2.85 Å). The shortest Cr–Si distance is 3.11 Å and Si–Si 3.94 Å.", "Formation energy: −2.139 eV per atom, from antiferromagnetic bcc Cr (space group Im-3m), Si (space group Fd-3m) and O₂ molecules.", "Magnetism: antiferromagnetic, with no net moment. Spins are opposed in all of the Cr–Cr pairs at 2.53 Å and in all at 3.11 Å. The spins form alternating (011) layers, 1.7 to 1.9 Å apart. The moments within atomic spheres, whose radii are about 0.4 of each atom's shortest bond and so grow with it, are Cr ±2.73 μB.", "This is the lowest state found from 19 collinear starts. On one structure close to the final one, rougher runs with fewer k-points give the states these energies in meV per Cr, by the share of Cr–Cr pairs that are opposed: this order (all at 2.53 Å and all at 3.11 Å), −224; all at 2.53 Å and 3/4 at 3.11 Å, −220; all at 2.53 Å and half at 3.11 Å, −219; all at 2.53 Å and none at 3.11 Å, −216; parallel, 0. With each relaxed and with the full k-points, this state lies 221 meV per Cr below parallel spins. The list leaves out further states, from −215 up.", "Band gap (MS2): 2.32 eV, indirect, from a point near k = (0.19, 1, 1) to Γ. The least direct gap is 2.57 eV, at Γ. Here k is in the reciprocal axes of the conventional cell."]}, "run_times": {"this_calculation": ["VASP, MS2 single point, 12 runs (spin-polarised, light settings): from 6.2 min (14 atoms, 4×4×4 k-mesh) to 15 min (28 atoms, 32 k-points) on 4 vCPUs, summing to 1.7 h.", "VASP, MS2 single point, 13 runs (spin-polarised): from 4.5 min (14 atoms, 135 k-points) to 17 min (28 atoms, 64 k-points, light settings) on 16 vCPUs, summing to 2.0 h.", "The learned potential PET-OMat, finite-difference Hessian to precondition DFT's relaxation, 4 runs: from 8 s to 10 s (both of those: 14 atoms) on 4 vCPUs, summing to 37 s.", "VASP, MS2 relaxation, 4 runs (spin-polarised): from 8.5 min (14 atoms, 32 k-points, 4 steps) to 44 min (28 atoms, 16 k-points, 6 steps) on 16 vCPUs, summing to 83 min.", "VASP, MS2 single point with band energies (14 atoms, 135 k-points, bands at 83 k-points, spin-polarised): 18 min on 16 vCPUs (AMD EPYC).", "Together these used 66 vCPU-hours."]}}